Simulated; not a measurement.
{"formula": "VRuAs", "space_group": "P-62m", "property": "altermagnetism and spin splitting", "method": {"name": "r²SCAN", "program": "dft", "known_error": "Its classing of a given order agreed with a second analysis for all 137 antiferromagnets in our tests, so it is as sure as the calculated order and structure."}, "notes": ["The remaining notes are on the crystal's structure and ground state.", "A non-collinear magnetic order, of which none was calculated, may be lower.", "r²SCAN can give a metal moments that are too large, or that the real one lacks, and can choose the wrong order.", "r²SCAN's large moments on V made several metals' volumes over 5% too large in our tests."], "caution": "The crystal's structure or ground state is in some doubt; see the notes after the results.", "values": {"is_altermagnet": false, "largest_spin_moment_within_a_sphere_μB": 1.95}, "structure": {"cell": {"a": 6.341, "c": 3.779}, "sites": [["V", "3f", 0.4114, 0, 0], ["Ru", "3g", 0.7491, 0, 0.5], ["As", "1a", 0, 0, 0], ["As", "2d", "1/3", "2/3", 0.5]], "relaxed_in": "r²SCAN", "starting_structure": "a calculated one from the Open Quantum Materials Database"}, "ground_state": {"method": "r²SCAN", "program": "dft", "energy_above_hull_meV_per_atom": 30, "magnetic_order": "antiferromagnetic"}, "notes_on_the_results": {"notes": ["In the calculated order, spins are opposed in 2/3 of the V–V pairs at 3.32 Å and in none at 3.78 Å. The real crystal's pattern can be another.", "It isn't an altermagnet, since a translation takes one spin's atoms to the other's, which makes the two spins' bands the same at every k-point. None of the orders that were searched is one.", "The remaining notes are on the crystal's structure and ground state.", "The crystal lies 30 meV per atom above another structure of this formula, one from OQMD in space group F-43m.", "In its magnetic order, a distortion strains the crystal by up to 0.4% and shifts atoms by up to 0.03 Å, which is averaged out in the structure that is given."]}}